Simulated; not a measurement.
{"material": "amorphous SiO₂/largely crystalline HfO₂ with an oxide layer of 75% Ce and 25% Sr", "family": "dipole layers between amorphous silica and largely crystalline hafnia", "design": {"dopant": "Sr", "codopant": "Ce", "share": 75}, "added_cations_1e14_per_cm2": {"Ce": 5.44, "Sr": 1.81}, "method": "Learned potentials made this structure. NEP89 quenched the two films, and PET-MAD relaxed them, and then, with every mass set to 25 u, melted the middle of the stack at 5000 K, held it at 3200 K for 4.5 ps, cooled it to 1400 K in 9 ps and then to 100 K, and relaxed it. r²SCAN at 500 eV (PAW, Γ point, dipole correction) then relaxed it for up to 12 steps, towards 0.12 eV/Å. Atoms tagged 0 stayed where the potentials put them, and those tagged 2 moved as one body. The undoped stacks' and crystalline oxides' values were calculated beforehand in the DFT code, with the same PAW files. A threshold shift is the vacuum step of a blank, which is the same stack with a layer of HfO₂, less this stack's.", "check_against_measurements": "This method missed its check: for six elements, differences between mean shifts were 0.32 V off, where 0.25 was allowed and predicting no change gives 0.44. That supports a large change's direction, and not its size. The other quantities are unchecked. No measured shift was compared for Ce. Measured with Sr alone, in other stacks: the most negative of five caps of unknown dose (Kirsch et al., Applied Physics Letters, 2008), whose shifts were 0.25 to 0.6 V in size (Sivasubramani et al., VLSI Symposium 2007).", "limits": "There is no silicon channel, gate metal or fixed charge, and the layer was put at the interface by hand. The potentials have no explicit long-range electrostatics. PET-MAD's energies favour large dipoles more than r²SCAN's do, so it probably exaggerates differences between layers. The slab's free faces can set its gap. The melt's height is fixed by an assumed volume for each oxide, which the added thickness mostly repeats.", "note": "This is one small glass. Its step scatters from glass to glass by 0.6 to 1.2 V, depending on the layer, so only the mean of many is a prediction. A state's shares are as the DFT code divides it among the atoms, and another division would give other shares.", "zero_of_the_shifts": "The blank only adds HfO₂ to HfO₂, which should shift nothing, yet its vacuum step lies 0.26 ± 0.05 V from that of the stack with no layer, for an unknown cause. So the zero of these shifts is unsure by about that much, and those from the blank were mostly more negative than the measured ones.", "threshold_shift_of_all_cells_V": {"mean": -0.599, "standard_error": 0.063, "cells": 122, "mean_from_the_stack_with_no_layer": -0.347}, "r2SCAN": {"vacuum_step_hafnia_less_silica_eV": -0.246, "slab_gap_eV": 0.752, "highest_filled_state_shares": {"O": 0.96, "Si": 0.0, "Hf": 0.04, "Ce": 0.0, "Sr": 0.0}, "lowest_empty_state_shares": {"O": 0.03, "Si": 0.0, "Hf": 0.0, "Ce": 0.97, "Sr": 0.0}, "threshold_shift_V": -1.03, "largest_force_left_eV_per_angstrom": 0.451, "dopants": {"Ce": {"effective_coordination_number": 4.28, "oxygen_bond_angstrom": 2.191, "share_of_its_oxygens_on_Si": 0.44, "share_of_its_oxygens_on_Hf": 0.67}, "Sr": {"effective_coordination_number": 5.63, "oxygen_bond_angstrom": 2.561, "share_of_its_oxygens_on_Si": 0.54, "share_of_its_oxygens_on_Hf": 0.77}}, "Si_O_Si_bridges": 40, "oxygens_on_one_Si": 16, "O_O_bonds": 0}, "structure_from_the_learned_potentials": {"cell_angstrom": [10.5, 10.5, 30.0], "elements": "O O O O O O Si O Si Si Si O O O O O Si Si Si O O O O O O Si Si Si O O O Si O O O O Si O O O O Si O O O O Si Si O O Si Si O O Si O O O O O Si Si Si Si O O O Si O O O Si O O Hf O O Hf Hf Hf O O O Hf O O O O Hf O O O Hf O O Hf O O O O Hf O Hf O O Hf O O O O O O Hf Hf Hf O Hf Hf O O O Hf Hf O Hf O O O Hf O Hf O O O O O O O O Hf Hf O O Hf O O O O O O O Ce O O O Ce Sr Ce Ce Ce O O O Sr O Ce", "tags": "0100011001001011101011011001110111101000011011110111000011000001101010102222111211211221221221212221112212222111221111111222111212112121212222111111111111111111111111", "positions_angstrom": [[2.609, 7.785, 8.523], [10.06, 10.393, 10.875], [5.663, 5.964, 8.74], [4.306, 8.141, 6.575], [8.296, 1.01, 6.412], [8.348, 10.144, 15.534], [1.015, 10.014, 11.547], [8.242, 5.737, 7.735], [5.286, 4.387, 8.674], [3.853, 2.811, 15.608], [10.488, 8.053, 6.689], [6.395, 3.799, 7.665], [0.646, 1.718, 13.549], [2.153, 3.563, 5.955], [5.347, 3.735, 10.147], [1.657, 8.99, 10.478], [5.202, 3.412, 11.724], [8.825, 5.439, 6.249], [1.256, 7.834, 9.437], [3.838, 4.085, 8.012], [2.095, 0.738, 11.466], [1.459, 6.884, 16.238], [0.274, 1.742, 6.245], [2.878, 3.151, 16.823], [4.038, 10.415, 12.922], [6.728, 1.001, 6.742], [0.624, 3.317, 6.489], [8.812, 5.676, 16.441], [8.056, 6.917, 9.918], [0.52, 6.769, 10.405], [6.477, 1.127, 8.37], [5.799, 0.153, 9.523], [9.578, 4.732, 10.029], [6.873, 9.851, 10.41], [4.697, 0.841, 10.492], [6.797, 8.0, 7.759], [0.442, 3.863, 9.667], [1.538, 8.068, 6.171], [9.853, 0.628, 8.439], [2.889, 5.972, 6.5], [6.051, 10.086, 6.318], [4.069, 5.42, 13.737], [0.197, 2.337, 10.198], [4.785, 4.361, 5.595], [0.544, 9.437, 12.994], [1.572, 4.288, 10.719], [3.678, 0.95, 11.735], [9.638, 1.161, 9.945], [9.567, 6.902, 5.951], [8.268, 1.746, 10.585], [3.929, 10.374, 14.553], [9.465, 6.256, 10.61], [9.976, 4.324, 5.919], [4.895, 9.647, 8.64], [7.15, 6.618, 8.552], [6.222, 2.207, 5.758], [6.541, 2.684, 12.293], [9.186, 6.674, 12.146], [7.487, 4.775, 5.486], [0.604, 3.731, 8.043], [3.409, 4.463, 6.478], [5.507, 8.925, 7.321], [6.265, 3.812, 6.044], [8.114, 2.153, 12.201], [5.037, 4.826, 12.516], [0.049, 7.833, 8.341], [3.154, 9.094, 15.203], [2.859, 7.511, 6.94], [9.026, 3.406, 12.658], [9.984, 9.557, 6.34], [2.853, 6.374, 13.335], [9.77, 0.587, 6.832], [8.888, 3.623, 22.5], [1.895, 8.874, 22.507], [7.139, 10.288, 22.985], [3.639, 1.228, 24.514], [3.246, 2.6, 20.165], [4.004, 6.552, 19.1], [10.04, 0.296, 14.598], [5.39, 2.375, 24.088], [3.446, 1.36, 14.986], [8.44, 0.781, 13.052], [3.644, 8.919, 24.465], [5.097, 7.9, 15.703], [5.112, 10.072, 18.226], [1.892, 6.152, 22.697], [7.141, 6.479, 24.509], [6.015, 2.371, 19.043], [7.14, 5.038, 22.984], [1.891, 3.624, 22.503], [0.262, 10.288, 20.851], [5.393, 3.621, 22.501], [3.64, 10.287, 22.989], [0.565, 2.42, 20.71], [8.89, 8.872, 22.503], [9.065, 10.175, 19.782], [0.142, 6.478, 24.512], [5.389, 0.9, 22.7], [7.141, 1.229, 24.51], [7.159, 4.42, 20.916], [8.936, 8.538, 16.736], [2.257, 5.485, 18.75], [8.889, 2.376, 24.085], [3.642, 3.67, 24.459], [3.696, 5.077, 20.814], [1.893, 7.623, 24.09], [1.891, 0.902, 22.699], [0.14, 1.23, 24.512], [3.642, 6.477, 24.51], [3.671, 10.403, 20.882], [7.34, 5.051, 16.194], [2.894, 8.222, 19.244], [0.14, 10.289, 22.988], [3.641, 5.038, 22.984], [9.185, 3.366, 20.438], [9.843, 4.406, 16.41], [5.328, 9.53, 20.117], [5.21, 3.593, 20.349], [7.189, 10.13, 20.754], [5.44, 4.931, 18.767], [0.704, 3.492, 18.469], [5.391, 7.624, 24.086], [1.891, 2.375, 24.087], [0.14, 8.92, 24.463], [9.678, 2.579, 17.455], [6.851, 8.129, 16.428], [10.209, 9.008, 18.388], [8.89, 0.899, 22.697], [1.793, 4.068, 20.216], [5.389, 8.872, 22.501], [6.582, 3.648, 17.542], [9.124, 1.562, 19.254], [5.391, 6.15, 22.695], [7.802, 2.158, 16.814], [7.138, 8.921, 24.46], [5.586, 7.596, 19.873], [7.141, 3.672, 24.462], [0.177, 9.086, 15.618], [0.138, 3.671, 24.459], [0.14, 5.039, 22.985], [8.891, 7.624, 24.088], [8.891, 6.151, 22.698], [10.439, 4.926, 20.803], [1.952, 0.916, 20.325], [9.148, 6.777, 15.244], [0.754, 5.052, 14.244], [4.123, 7.063, 17.168], [1.889, 0.355, 18.452], [5.411, 9.999, 15.106], [8.386, 4.013, 18.663], [3.875, 2.535, 12.122], [6.569, 0.298, 16.878], [0.0, 1.408, 16.146], [6.816, 8.04, 13.128], [7.881, 9.663, 18.184], [0.91, 7.202, 14.208], [7.492, 5.571, 13.621], [0.885, 3.501, 12.742], [1.865, 8.971, 17.592], [1.604, 4.812, 16.788], [8.942, 6.653, 17.723], [5.377, 2.77, 16.105], [5.17, 6.242, 14.59], [7.743, 6.442, 19.758], [3.525, 4.062, 14.538], [7.985, 9.006, 12.038]]}, "structure_after_r2SCAN": {"cell_angstrom": [10.5, 10.5, 30.0], "elements": "O O O O O O Si O Si Si Si O O O O O Si Si Si O O O O O O Si Si Si O O O Si O O O O Si O O O O Si O O O O Si Si O O Si Si O O Si O O O O O Si Si Si Si O O O Si O O O Si O O Hf O O Hf Hf Hf O O O Hf O O O O Hf O O O Hf O O Hf O O O O Hf O Hf O O Hf O O O O O O Hf Hf Hf O Hf Hf O O O Hf Hf O Hf O O O Hf O Hf O O O O O O O O Hf Hf O O Hf O O O O O O O Ce O O O Ce Sr Ce Ce Ce O O O Sr O Ce", "tags": "0100011001001011101011011001110111101000011011110111000011000001101010102222111211211221221221212221112212222111221111111222111212112121212222111111111111111111111111", "positions_angstrom": [[2.609, 7.785, 8.523], [10.095, 10.53, 10.939], [5.663, 5.964, 8.74], [4.306, 8.141, 6.575], [8.296, 1.01, 6.412], [8.735, 9.769, 14.966], [1.089, 10.135, 11.462], [8.242, 5.737, 7.735], [5.286, 4.387, 8.674], [4.371, 2.705, 15.619], [10.488, 8.053, 6.689], [6.395, 3.799, 7.665], [0.656, 1.703, 13.402], [2.153, 3.563, 5.955], [5.359, 3.739, 10.13], [1.692, 9.187, 10.311], [5.222, 3.462, 11.7], [8.825, 5.439, 6.249], [1.264, 7.918, 9.422], [3.838, 4.085, 8.012], [2.14, 0.878, 11.4], [1.741, 6.826, 16.177], [0.274, 1.742, 6.245], [3.603, 3.106, 16.948], [4.109, 10.446, 12.828], [6.728, 1.001, 6.742], [0.624, 3.317, 6.489], [9.47, 5.535, 16.135], [8.05, 6.954, 9.875], [0.554, 6.954, 10.507], [6.477, 1.127, 8.37], [5.799, 0.16, 9.542], [9.674, 4.903, 10.084], [6.778, 9.914, 10.602], [4.661, 0.959, 10.393], [6.797, 8.0, 7.759], [0.459, 3.961, 9.631], [1.538, 8.068, 6.171], [9.853, 0.628, 8.439], [2.889, 5.972, 6.5], [6.051, 10.086, 6.318], [4.499, 5.34, 13.917], [0.154, 2.446, 10.19], [4.785, 4.361, 5.595], [0.858, 9.472, 12.925], [1.697, 4.334, 10.564], [3.718, 1.031, 11.69], [9.637, 1.22, 9.925], [9.567, 6.902, 5.951], [8.238, 1.808, 10.473], [4.227, 10.334, 14.468], [9.47, 6.455, 10.617], [9.976, 4.324, 5.919], [4.895, 9.647, 8.64], [7.15, 6.618, 8.552], [6.222, 2.207, 5.758], [6.538, 2.716, 12.258], [9.104, 6.976, 12.101], [7.487, 4.775, 5.486], [0.604, 3.731, 8.043], [3.409, 4.463, 6.478], [5.507, 8.925, 7.321], [6.265, 3.812, 6.044], [8.085, 2.192, 12.088], [5.119, 4.893, 12.452], [0.049, 7.833, 8.341], [3.472, 9.079, 15.155], [2.859, 7.511, 6.94], [9.058, 3.395, 12.544], [9.984, 9.557, 6.34], [3.446, 6.545, 13.838], [9.77, 0.587, 6.832], [9.476, 3.562, 22.166], [2.483, 8.813, 22.172], [7.726, 10.226, 22.651], [4.226, 1.167, 24.18], [3.827, 2.556, 19.86], [4.764, 6.432, 18.854], [10.467, 0.163, 14.529], [5.978, 2.314, 23.754], [3.824, 1.314, 14.993], [8.288, 0.798, 12.904], [4.231, 8.858, 24.131], [5.596, 7.793, 15.398], [5.758, 10.021, 17.958], [2.479, 6.091, 22.363], [7.729, 6.417, 24.175], [6.682, 2.274, 18.743], [7.728, 4.976, 22.649], [2.478, 3.563, 22.168], [0.829, 10.273, 20.535], [5.981, 3.56, 22.167], [4.227, 10.226, 22.654], [1.164, 2.403, 20.398], [9.478, 8.811, 22.169], [9.608, 10.109, 19.496], [0.729, 6.417, 24.177], [5.976, 0.839, 22.365], [7.728, 1.168, 24.175], [7.769, 4.41, 20.554], [9.374, 8.376, 16.565], [2.802, 5.608, 18.582], [9.477, 2.314, 23.75], [4.229, 3.608, 24.125], [4.339, 5.011, 20.49], [2.48, 7.562, 23.755], [2.478, 0.84, 22.364], [0.727, 1.168, 24.178], [4.23, 6.415, 24.176], [4.264, 10.408, 20.582], [8.045, 4.839, 15.851], [3.875, 8.222, 19.208], [0.728, 10.228, 22.653], [4.228, 4.976, 22.649], [9.752, 3.31, 20.134], [10.584, 4.329, 16.06], [5.801, 9.295, 19.817], [5.805, 3.48, 20.019], [7.753, 9.961, 20.388], [5.946, 4.753, 18.363], [1.329, 3.494, 18.184], [5.979, 7.563, 23.751], [2.478, 2.314, 23.753], [0.727, 8.859, 24.128], [10.279, 2.517, 17.206], [7.254, 8.058, 16.29], [10.617, 8.659, 18.354], [9.478, 0.838, 22.363], [2.392, 4.04, 19.956], [5.976, 8.811, 22.166], [7.222, 3.583, 17.255], [9.748, 1.529, 18.977], [5.979, 6.088, 22.36], [8.435, 2.066, 16.463], [7.725, 8.859, 24.125], [6.403, 7.405, 19.504], [7.728, 3.61, 24.127], [0.619, 9.011, 15.573], [0.725, 3.61, 24.124], [0.728, 4.978, 22.65], [9.479, 7.563, 23.754], [9.479, 6.09, 22.363], [10.997, 4.898, 20.474], [2.55, 0.87, 20.046], [9.661, 6.711, 14.984], [1.045, 5.28, 13.544], [4.477, 7.041, 16.922], [2.447, 0.064, 18.227], [5.774, 9.956, 14.814], [9.016, 3.935, 18.312], [3.899, 2.6, 12.132], [7.042, 0.314, 16.561], [0.569, 1.188, 16.052], [6.573, 7.876, 13.367], [8.602, 9.889, 17.706], [1.326, 7.3, 14.106], [7.818, 5.432, 13.478], [0.947, 3.465, 12.514], [2.432, 8.635, 17.576], [2.311, 4.806, 16.678], [9.453, 6.486, 17.441], [5.957, 2.622, 15.854], [5.764, 5.815, 14.799], [8.768, 6.542, 19.729], [3.871, 3.965, 14.609], [7.74, 9.17, 12.461]]}, "run_times": ["melt and quench of 2 cells with the learned potential PET-MAD, 64 runs (166 atoms): 2,033 to 5,588 s each on 4 vCPUs (AMD EPYC, Intel Xeon).", "r²SCAN relaxation, 128 runs (166 atoms): 487 to 14,001 s each on 16 vCPUs (AMD EPYC, Intel Xeon).", "HSE06 single point, 4 runs (166 atoms): 531 to 1,068 s each on 16 vCPUs (AMD EPYC, Intel Xeon)."]}